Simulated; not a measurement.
{"material": "amorphous Ti₆₀Pb₄₀ oxide", "nominal_atomic_percent": {"O": 61.54, "Pb": 15.38, "Ti": 23.08}, "how_its_cells_were_made": "The learned potential PET-MAD-S 1.6 cooled 6 melts of about 100 atoms (starting temperature 3100 to 3700 K) at 69 to 81 K/ps, with its pressure corrected to DFT's, to 45% of their starting temperature, and then to 300 K in a few ps. VASP, in r²SCAN+rVV10 without spin, then relaxed each glass's atoms and volume at 0 K. Springs kept the hot anions from pairing. So fast a quench leaves more disorder than a real glass has, and the composition may really crystallise or unmix.", "cell": "Number 4 of 6. One cell's values scatter about the glass's.", "atoms_in_the_cell": {"O": 61, "Pb": 15, "Ti": 23}, "structure": {"method": "A learned potential's quench, last relaxed in r²SCAN+rVV10 by our DFT code.", "cubic_cell_side_angstrom": 11.268, "positions_angstrom": {"O": [[2.84, 0.88, 10.68], [2.78, 6.68, 0.5], [4.96, 5.56, 10.1], [9.07, 5.14, 5.28], [5.26, 2.26, 5.89], [10.21, 8.14, 3.93], [10.03, 1.35, 4.87], [11.01, 1.08, 7.58], [4.19, 6.68, 5.22], [2.86, 0.24, 5.36], [5.25, 0.21, 3.86], [3.97, 7.27, 7.93], [7.51, 1.59, 2.76], [6.85, 6.33, 3.67], [10.12, 10.5, 9.97], [5.25, 0.2, 7.61], [8.46, 5.23, 8.07], [7.77, 5.51, 10.66], [8.21, 1.13, 0.15], [3.96, 9.27, 6.14], [8.08, 0.78, 8.22], [9.51, 10.31, 6.46], [0.29, 7.0, 1.75], [5.49, 9.28, 1.23], [10.83, 9.79, 1.87], [5.47, 8.58, 3.87], [4.36, 4.52, 1.05], [1.66, 7.78, 4.7], [0.86, 8.11, 10.33], [6.3, 5.62, 6.39], [2.6, 4.9, 3.29], [9.75, 3.96, 0.79], [2.05, 5.8, 6.61], [8.97, 2.9, 6.63], [7.09, 4.13, 1.81], [9.11, 6.09, 2.36], [5.44, 1.39, 0.77], [2.51, 2.27, 1.8], [3.54, 9.19, 9.86], [9.64, 3.61, 3.35], [2.44, 2.15, 7.46], [9.31, 3.08, 9.63], [6.15, 6.71, 1.14], [6.56, 3.33, 10.71], [1.69, 8.44, 7.58], [7.21, 3.58, 4.61], [2.89, 9.74, 3.29], [6.74, 3.26, 7.94], [3.25, 3.37, 10.09], [2.14, 6.02, 9.42], [0.29, 2.0, 11.05], [9.35, 7.69, 0.29], [7.53, 9.86, 9.94], [0.39, 3.46, 5.91], [7.02, 8.3, 6.0], [8.06, 8.84, 2.36], [10.67, 5.7, 10.5], [0.43, 3.83, 8.81], [1.41, 4.42, 0.19], [7.4, 0.86, 5.66], [4.91, 2.87, 3.34]], "Pb": [[0.18, 5.88, 7.91], [4.32, 5.05, 7.55], [8.11, 9.83, 4.72], [3.25, 7.16, 2.95], [0.04, 6.06, 3.97], [3.97, 11.04, 1.47], [9.81, 1.56, 2.38], [0.61, 9.79, 4.22], [3.03, 2.47, 5.28], [5.64, 8.23, 10.55], [4.81, 1.79, 9.81], [9.4, 8.38, 9.44], [0.74, 10.32, 11.2], [5.69, 9.14, 7.63], [2.75, 11.0, 7.59]], "Ti": [[2.07, 2.4, 0.01], [0.7, 2.6, 7.52], [7.99, 4.75, 3.37], [4.04, 10.28, 4.56], [9.4, 0.76, 6.69], [2.55, 7.92, 9.1], [6.07, 5.05, 0.35], [6.01, 7.01, 5.13], [0.96, 6.56, 0.13], [6.45, 1.46, 7.11], [7.83, 4.54, 6.51], [3.23, 5.14, 10.71], [9.98, 3.19, 5.15], [6.22, 1.9, 4.23], [9.21, 5.78, 0.53], [3.53, 3.67, 2.46], [9.85, 8.27, 2.1], [2.72, 7.43, 6.23], [6.99, 2.18, 1.04], [8.5, 0.07, 9.91], [10.84, 3.68, 10.64], [7.85, 3.98, 9.33], [6.41, 8.15, 2.35]]}}, "density": {"method": "The volume that VASP's r²SCAN+rVV10 gave after the learned potential's quench.", "known_error": "It was 4% from the measured density (root mean square) in 45 oxide glasses and dense films.", "g_per_cm3": 6.02}, "thermal_conductivity": {"method": "Calculated by the harmonic theory of Allen and Feldman, in r²SCAN+rVV10 without spin, by our plane-wave PAW DFT code. That relaxed the cell's atoms again at its volume, to 0.003 eV/Å, and found its force constants by perturbation theory, at 500 eV and Γ. They were interpolated to 4×4×4 wavevectors, with the long-ranged forces of the Born charges. A mode's diffusivity sums its couplings to the others by the heat flux, and we gave that sum's delta function a Gaussian's standard deviation of 1 meV, which is four spacings of the lower half of the modes. The modes have Bose–Einstein statistics, and the structure is frozen at every temperature. Anharmonicity, the long free paths of sound waves, any electrons' heat and a film's interfaces are left out.", "known_error": "It usually reads low, and it failed its check on films. For about 55 bulk oxide glasses at room temperature, it gave a median 0.8 of the measured value, and 0.65 to 1.1 for eight in ten. About a quarter of those were measured as diffusivities, which we multiplied by our own heat capacities. For 19 oxide and nitride films the median was 0.8 too, but that range was 0.5 to 1.6, and it predicted the changes between one laboratory's films no better than assuming none. In–Zn and In–Ga–Zn oxides read 0.45 to 0.75, and no oxide of Hf or Zr could be checked. Other temperatures are nearly unchecked, and the cold values can be much lower still, as Si₃N₄'s was at 100 K.", "cautions": ["Some of these results are doubtful; see the notes after them."], "at_300_k_w_per_m_k": 0.632, "along_x_y_and_z_at_300_k_w_per_m_k": [0.621, 0.552, 0.724], "by_temperature_w_per_m_k": {"100 K": 0.31, "150 K": 0.433, "200 K": 0.522, "250 K": 0.587, "300 K": 0.632, "400 K": 0.69, "500 K": 0.723, "600 K": 0.742}, "notes_on_the_results": {"cautions": ["In this cell, some interpolated modes away from Γ are imaginary, and are left out."]}}, "dielectric_response": {"method": "Perturbation theory in r²SCAN+rVV10 by our DFT code, on a shifted 2×2×2 mesh, with the ions' part from the harmonic modes at Γ. One soft mode can dominate that part in a cell.", "known_error": "These weren't themselves checked against measurements. In 356 oxide cells both constants were a median 2% above those of a method in VASP, whose static constant erred by about 25% against measured oxides. That one was 1.6 to 1.8 times too high for five of nine films with much La or Zr, and only 0.4 to 0.6 of the four highest measured constants, those of Nb₂O₅, SrTa₂O₆, LaLuO₃ and a bismuth borate.", "electronic_dielectric_constant": 5.14, "static_dielectric_constant": 35.4, "mean_born_charges_e": {"O": -2.62, "Pb": 3.23, "Ti": 4.85}}, "run_times": ["r²SCAN+rVV10 relaxation, perturbation theory with a field and Allen–Feldman sums in our DFT code (99 atoms): 699 s on 16 vCPUs (AMD EPYC)."]}